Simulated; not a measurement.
{"formula": "Na4NpSb3Te8", "space_group": "R-3m", "property": "magnetic ground state among collinear orders", "method": {"name": "r²SCAN+rVV10", "program": "dft", "known_error": "On compounds of Ce, Yb and the actinides in our tests, it told rightly whether a magnet has a net moment or is an antiferromagnet in 29 of 41, and gave moments to 30 of 43 that have no magnetic order."}, "notes": ["The moments are spins alone, and a site's is that within a sphere whose radius is about 0.4 of its atom's shortest bond.", "The values with spin–orbit coupling rest on a further run, with no atom moved and the spins started along c. All the others leave it out. A small change in an actinide's spin doesn't show that the coupling matters little.", "A partly filled 5f shell has several states in r²SCAN, and a calculation can end in one that is up to 0.1 eV per atom above the lowest, with another gap and another ranking of the magnetic orders.", "The moments on neptunium are the spins alone, without the orbital moment, which opposes the spin and is usually as large or larger. The real moments on neptunium, and their order, may be quite different, or they may vanish.", "The ground state's band edges weren't searched for again with spin–orbit coupling, so its gap with that may be too wide. The ground state's two gaps alone don't show whether spin–orbit coupling has inverted the bands.", "With moments on an open 5f shell, the gap in r²SCAN+rVV10 was typically one to two thirds of HSE06's in our tests, both without spin–orbit coupling, which may narrow them.", "With spin–orbit coupling a gap in r²SCAN+rVV10 is usually too narrow, unless the bands are inverted, so it needn't be nearer the real one than the gap without."], "caution": "Some of these results are doubtful; see the notes after them.", "structure": {"cell": {"a": 8.828, "c": 22.417}, "sites": [["Na", "3a", 0, 0, 0], ["Na", "9e", 0.5, 0, 0], ["Np", "3b", 0, 0, 0.5], ["Sb", "9d", 0.5, 0, 0.5], ["Te", "6c", 0, 0, 0.2446], ["Te", "18h", 0.1639, 0.8361, 0.0874]], "relaxed_in": "r²SCAN+rVV10", "starting_structure": "a calculated one from the Alexandria database"}, "values": {"magnetic_order": "antiferromagnetic", "kind_of_order_is_decided_in_this_method": true, "net_moment_μB_per_formula_unit": 0.0, "site_moments_μB": {"Np": [3.82, -3.82]}, "with_spin_orbit": {"sizes_of_spin_moments_μB": {"Np": 3.68}}, "without_it_on_the_same_k_points": {"sizes_of_spin_moments_μB": {"Np": 3.82}}}, "ground_state": {"method": "r²SCAN+rVV10", "program": "dft", "energy_above_hull_meV_per_atom": 7}, "notes_on_the_results": {"notes": ["By their coarse meshes of k-points, the list's energies can be several meV off.", "Spins are opposed in 2/3 of the Np–Np pairs at 8.83 Å and in 2/3 at 9.05 Å. The spins form alternating (012) layers, 6.3 Å apart. With its spins parallel, the net moment is 4.00 μB per formula unit, which counts the spin outside the spheres too.", "This is the lowest state found from four collinear starts. The list's distances and energies, per Np, are from rougher runs with fewer k-points, on the structure relaxed from parallel spins. With the full k-points, and relaxed only where that promised a gain, this state lies 1.8 meV per Np below parallel spins. Relaxing this order promised next to no gain, so its structure is the one to which the parallel start relaxed."]}}